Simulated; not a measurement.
{"material": "amorphous Al₈₈Ti₁₂ oxide", "family": "optical oxide films and glasses", "design": {"base": "Al", "second": "Ti", "second_percent": 12, "third": null, "third_percent": 0, "fourth": null, "fourth_percent": 0}, "nominal_atomic_percent": {"Al": 34.38, "O": 60.94, "Ti": 4.69}, "method": "One cell of this glass, which learned potentials quenched from the melt and DFT then relaxed. One cell's values scatter about the glass's. Springs kept the hot anions from pairing. So fast a quench leaves more disorder than a real glass has, and the composition may really crystallise or unmix. VASP then calculated the cells in r²SCAN+rVV10 at one k-point, without spin. A cell counts as relaxed if no force is over 0.15 eV/Å. A learned potential proposes how the ions follow a strain or a field, and directions in which it slides are pinned. That can leave one cell's modulus a fifth too high. The moduli are Voigt's averages, an upper bound. Neighbours are counted within 1.32 times the cation's usual distance to its three nearest anions, and their means are over the cations. The mean bond length averages each kind of bond's median. The formation energy is from the elements' crystals and molecules, whose runs had their own cutoff and k-meshes, with no correction. The electrons' responses are plain r²SCAN's. The spectrum is of independent electrons on a finer mesh, with the empty bands raised by HSE06's shift. Tauc's line is fitted where α is 30,000 to 200,000 per cm, and no gap is given where it ends well below the cells' lowest transitions. The index is at 633 nm, from ε∞ in a finite field, with that spectrum's dispersion.", "check_against_measurements": {"summary": "Against measurements on dense films and bulk glasses of oxides and oxynitrides, this method's mean error, and its root-mean-square error in a change, were: density 1% low and 5% (45 cases); Young's modulus 18% low and 21% (29 cases); index 1% high and 3% (34 cases); dielectric constant κ 3% low and 37% (76 cases); Tauc gap 13% low and 23% (31 cases, and 1 with no value). Over amorphous materials of all sorts, they were 1% high and 2% for 50 bond lengths, and 1% high and 13% for 53 coordination numbers. No formation energy or thermal conductivity was compared.", "properties": {"density": {"bar": "met", "least_change_taken_as_resolved": "12%"}, "Young's modulus": {"bar": "missed, with an error in a change of 21% (23% among films), against a bar of 11% and 64% for predicting no change", "least_change_taken_as_resolved": "26%"}, "refractive index": {"bar": "missed, with an error in a change of 4.1% among films, against a bar of 3.5% and 19% for predicting no change", "least_change_taken_as_resolved": "7%"}, "dielectric constant κ": {"bar": "missed, with an error in a change of 37% (45% among films), against a bar of 15% and 90% for predicting no change", "least_change_taken_as_resolved": "57%"}, "Tauc gap": {"bar": "missed, with an error in a change of 23%, against a bar of 9% and 39% for predicting no change", "least_change_taken_as_resolved": "26%"}, "mean bond length": {"bar": "missed, with an error in a change of 2.7% among films, against a bar of 2% and 22% for predicting no change", "least_change_taken_as_resolved": "4%"}, "mean coordination number": {"bar": "missed, with an error in a change of 13% (15% among films), against a bar of 10% and 69% for predicting no change", "least_change_taken_as_resolved": "17%"}}}, "atoms_in_the_cell": {"Al": 34, "O": 61, "Ti": 5}, "density_g_per_cm3": 3.208, "youngs_modulus_gpa": 157.489, "mean_coordination": 4.718, "mean_bond_length_angstrom": 1.821, "formation_energy_ev_per_atom": -3.231, "bulk_modulus_gpa": 123.125, "shear_modulus_gpa": 61.193, "failures": [], "structure_from_the_learned_potential": {"cubic_cell_side_angstrom": 10.356, "positions_angstrom": {"Al": [[5.876, 4.711, 1.472], [8.957, 5.387, 3.07], [8.645, 9.817, 4.236], [0.599, 2.845, 4.013], [4.263, 9.301, 1.595], [4.292, 4.214, 6.657], [0.795, 7.349, 8.001], [8.019, 2.857, 3.02], [3.827, 0.456, 9.417], [1.682, 1.386, 1.628], [9.259, 5.739, 5.875], [4.12, 7.36, 4.32], [10.018, 10.279, 6.884], [1.925, 4.352, 1.02], [0.327, 6.377, 0.3], [4.322, 3.34, 9.613], [3.581, 3.24, 3.45], [6.936, 2.085, 10.328], [2.498, 9.84, 7.127], [9.852, 8.35, 1.984], [3.513, 6.49, 10.238], [3.792, 7.217, 7.184], [7.299, 0.226, 1.924], [6.037, 6.602, 9.519], [1.303, 9.915, 4.212], [9.939, 2.964, 10.019], [8.33, 7.006, 8.464], [2.015, 8.809, 0.097], [6.873, 4.266, 7.575], [9.566, 2.934, 7.03], [6.568, 9.543, 9.532], [1.289, 6.673, 3.339], [7.389, 1.769, 5.498], [1.874, 2.249, 7.923]], "O": [[4.804, 4.336, 2.788], [7.948, 5.854, 4.544], [5.878, 0.692, 5.423], [3.269, 5.646, 6.67], [9.623, 3.587, 3.08], [4.881, 7.844, 5.922], [4.51, 7.009, 8.76], [3.909, 8.786, 3.338], [2.621, 6.471, 4.431], [5.692, 10.113, 2.496], [2.431, 9.745, 9.047], [8.89, 1.321, 6.602], [6.68, 2.518, 6.993], [0.377, 8.394, 0.536], [2.039, 3.885, 4.098], [7.462, 0.247, 0.165], [5.694, 3.397, 0.367], [4.942, 9.615, 10.25], [5.338, 6.162, 0.665], [1.633, 5.952, 1.76], [0.313, 2.891, 8.385], [2.721, 10.352, 1.189], [1.854, 6.958, 9.518], [8.256, 2.893, 9.522], [7.398, 4.612, 2.389], [1.231, 0.753, 7.147], [7.415, 8.746, 4.827], [8.179, 1.123, 3.996], [10.076, 8.784, 7.755], [5.64, 6.542, 3.934], [2.278, 8.079, 7.098], [3.993, 0.378, 7.505], [7.346, 1.977, 1.742], [2.537, 2.943, 1.862], [8.56, 4.349, 6.847], [8.215, 7.019, 6.704], [7.187, 5.592, 8.736], [5.988, 5.219, 6.209], [9.442, 6.622, 1.852], [3.334, 7.911, 0.926], [3.003, 2.111, 9.324], [8.625, 9.46, 2.49], [2.642, 3.385, 6.822], [7.186, 3.238, 4.526], [1.044, 1.166, 3.373], [0.326, 4.487, 0.272], [6.73, 9.914, 7.83], [9.838, 6.565, 9.096], [4.538, 3.632, 5.013], [2.755, 9.998, 5.231], [10.139, 9.789, 5.149], [7.21, 7.92, 9.529], [0.33, 1.737, 0.638], [0.007, 5.835, 4.282], [0.281, 3.326, 5.679], [0.541, 5.95, 6.734], [3.25, 4.695, 10.246], [5.469, 1.526, 9.232], [3.89, 1.489, 3.537], [5.076, 4.031, 8.198], [0.843, 8.443, 3.204]], "Ti": [[5.739, 0.93, 7.4], [1.77, 4.893, 5.759], [6.005, 4.673, 4.332], [4.541, 0.076, 4.239], [6.781, 7.232, 5.429]]}}, "structure_relaxed_by_dft": {"cubic_cell_side_angstrom": 10.335, "positions_angstrom": {"Al": [[5.877, 4.723, 1.452], [8.933, 5.368, 3.046], [8.618, 9.802, 4.24], [0.589, 2.81, 3.997], [4.267, 9.282, 1.596], [4.3, 4.208, 6.649], [0.802, 7.263, 8.001], [7.999, 2.832, 3.025], [3.797, 0.457, 9.446], [1.678, 1.363, 1.617], [9.229, 5.718, 5.838], [4.093, 7.352, 4.292], [9.932, 10.207, 6.924], [1.945, 4.346, 1.031], [0.321, 6.338, 0.317], [4.328, 3.331, 9.595], [3.577, 3.237, 3.438], [6.933, 2.096, 10.315], [2.494, 9.814, 7.125], [9.833, 8.334, 1.977], [3.57, 6.477, 10.204], [3.759, 7.199, 7.162], [7.286, 0.205, 1.897], [6.099, 6.631, 9.453], [1.288, 9.877, 4.231], [9.932, 2.953, 10.003], [8.439, 7.219, 8.382], [2.034, 8.742, 0.088], [6.881, 4.309, 7.555], [9.551, 2.914, 7.031], [6.549, 9.566, 9.492], [1.285, 6.649, 3.351], [7.372, 1.783, 5.5], [1.874, 2.211, 7.913]], "O": [[4.787, 4.339, 2.756], [7.908, 5.842, 4.508], [5.858, 0.715, 5.412], [3.24, 5.616, 6.692], [9.599, 3.574, 3.08], [4.835, 7.836, 5.895], [4.538, 7.024, 8.717], [3.855, 8.787, 3.332], [2.618, 6.439, 4.437], [5.696, 10.056, 2.499], [2.448, 9.685, 9.022], [8.847, 1.3, 6.632], [6.645, 2.545, 6.981], [0.394, 8.37, 0.537], [2.024, 3.861, 4.087], [7.477, 0.269, 0.14], [5.698, 3.398, 0.37], [4.947, 9.604, 10.235], [5.385, 6.174, 0.621], [1.625, 5.937, 1.774], [0.33, 2.893, 8.373], [2.754, 0.011, 1.148], [1.883, 6.927, 9.497], [8.251, 2.902, 9.505], [7.385, 4.598, 2.374], [1.173, 0.688, 7.197], [7.355, 8.761, 4.813], [8.205, 1.145, 4.019], [9.874, 8.665, 7.801], [5.619, 6.552, 3.897], [2.22, 8.055, 7.075], [3.945, 0.441, 7.498], [7.293, 1.957, 1.761], [2.531, 2.92, 1.863], [8.545, 4.314, 6.779], [8.204, 7.013, 6.629], [7.245, 5.67, 8.638], [5.964, 5.229, 6.179], [9.413, 6.607, 1.831], [3.357, 7.879, 0.933], [2.988, 2.114, 9.331], [8.61, 9.447, 2.491], [2.663, 3.333, 6.812], [7.143, 3.236, 4.51], [1.039, 1.134, 3.367], [0.349, 4.457, 0.286], [6.683, 9.916, 7.783], [9.831, 6.505, 9.086], [4.511, 3.659, 4.991], [2.74, 9.985, 5.249], [10.104, 9.731, 5.186], [7.246, 7.974, 9.493], [0.319, 1.703, 0.633], [10.322, 5.818, 4.266], [0.298, 3.261, 5.673], [0.535, 5.909, 6.712], [3.276, 4.693, 10.248], [5.453, 1.53, 9.23], [3.891, 1.485, 3.534], [5.084, 4.049, 8.193], [0.832, 8.414, 3.217]], "Ti": [[5.692, 0.975, 7.385], [1.769, 4.83, 5.759], [5.986, 4.685, 4.3], [4.524, 0.071, 4.25], [6.756, 7.221, 5.407]]}}, "run_times": ["melt and quench on the learned potential PET-MAD-S 1.6, 4 runs (100 atoms): 3,130 to 3,321 s each on 4 vCPUs (Intel Xeon).", "r²SCAN+rVV10 relaxation in VASP, 6 runs (97 to 100 atoms): 308 to 1,126 s each on 16 vCPUs (AMD EPYC).", "r²SCAN response to a field in VASP, 4 runs (97 to 100 atoms): 614 to 1,057 s each on 16 vCPUs (AMD EPYC, Intel Xeon).", "r²SCAN+rVV10 force constants in VASP, 4 runs (97 to 100 atoms): 489 to 650 s each on 16 vCPUs (AMD EPYC, Intel Xeon).", "r²SCAN+rVV10 elastic constants in VASP, 6 runs (97 to 100 atoms): 659 to 1,119 s each on 16 vCPUs (AMD EPYC, Intel Xeon).", "HSE06 levels in VASP, 4 runs (97 to 100 atoms): 71 to 108 s each on 16 vCPUs (AMD EPYC, Intel Xeon).", "r²SCAN optical spectrum in VASP, 4 runs (97 to 100 atoms): 251 to 524 s each on 16 vCPUs (AMD EPYC, Intel Xeon).", "melt and quench on the learned potential PET-MAD-S 1.6 (with VASP's single points, to correct its pressure), 2 runs (97 atoms): 5,460 to 5,465 s each on 4 vCPUs (AMD EPYC)."]}